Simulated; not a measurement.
{"material": "amorphous SiO₂/largely crystalline HfO₂ with an oxide layer of 75% Ho and 25% Ge", "family": "dipole layers between amorphous silica and largely crystalline hafnia", "design": {"dopant": "Ho", "codopant": "Ge", "share": 25}, "added_cations_1e14_per_cm2": {"Ge": 1.81, "Ho": 5.44}, "method": "Learned potentials made this structure. NEP89 quenched the two films, and PET-MAD relaxed them, and then, with every mass set to 25 u, melted the middle of the stack at 5000 K, held it at 3200 K for 4.5 ps, cooled it to 1400 K in 9 ps and then to 100 K, and relaxed it. r²SCAN in our DFT code at 500 eV (PAW, Γ point, dipole correction) then relaxed it for up to 12 steps, towards 0.12 eV/Å. Atoms tagged 0 stayed where the potentials put them, and those tagged 2 moved as one body. The undoped stacks' and crystalline oxides' values were calculated beforehand in our DFT code, with the same PAW files. A threshold shift is the vacuum step of a blank, which is the same stack with a layer of HfO₂, less this stack's. The learned potential is poor for open 4f shells, so it melted Y in place of Ho, and only the DFT relaxation tells the two apart. There Ho is trivalent, with its 4f electrons held in the core, so their levels are left out of the gap.", "check_against_measurements": "This method missed its check: for six elements, differences between mean shifts were 0.32 V off, where 0.25 was allowed and predicting no change gives 0.44. That supports a large change's direction, and not its size. The other quantities are unchecked. No measured shift was compared for Ge. No measured shift was compared for Ho.", "limits": "There is no silicon channel, gate metal or fixed charge, and the layer was put at the interface by hand. The potentials have no explicit long-range electrostatics. PET-MAD's energies favour large dipoles more than r²SCAN's do, so it probably exaggerates differences between layers. The slab's free faces can set its gap. The melt's height is fixed by an assumed volume for each oxide, which the added thickness mostly repeats.", "note": "This is one small glass. Its step scatters from glass to glass by 0.6 to 1.2 V, depending on the layer, so only the mean of many is a prediction. A state's shares are as our DFT code divides it among the atoms, and another division would give other shares.", "caution": "Some of these results are doubtful; see the notes after them.", "zero_of_the_shifts": "The blank only adds HfO₂ to HfO₂, which should shift nothing, yet its vacuum step lies 0.26 ± 0.05 V from that of the stack with no layer, for an unknown cause. So the zero of these shifts is unsure by about that much, and those from the blank were mostly more negative than the measured ones.", "threshold_shift_of_all_cells_V": {"mean": -0.332, "standard_error": 0.077, "cells": 127, "mean_from_the_stack_with_no_layer": -0.067}, "r2SCAN": {"vacuum_step_hafnia_less_silica_eV": -1.547, "slab_gap_eV": 4.249, "highest_filled_state_shares": {"Si": 0.02, "O": 0.95, "Hf": 0.01, "Ho": 0.01, "Ge": 0.0}, "lowest_empty_state_shares": {"Si": 0.0, "O": 0.42, "Hf": 0.56, "Ho": 0.0, "Ge": 0.02}, "threshold_shift_V": 0.129, "largest_force_left_eV_per_angstrom": 0.215, "dopants": {"Ge": {"effective_coordination_number": 4.36, "oxygen_bond_angstrom": 1.791, "share_of_its_oxygens_on_Si": 0.11, "share_of_its_oxygens_on_Hf": 0.78}, "Ho": {"effective_coordination_number": 5.28, "oxygen_bond_angstrom": 2.247, "share_of_its_oxygens_on_Si": 0.45, "share_of_its_oxygens_on_Hf": 0.5}}, "Si_O_Si_bridges": 41, "oxygens_on_one_Si": 14, "O_O_bonds": 0}, "structure_from_the_learned_potentials": {"cell_angstrom": [10.5, 10.5, 29.0], "elements": "Si O O Si Si Si Si O O Si Si O Si O O O O O O Si O O Si O O O O Si O Si O Si O O O O O O Si O O O Si O Si O Si Si O Si O Si Si O O Si O O O O O O O Si O Si O O O O O O O O O Hf Hf Hf O O O Hf O Hf O Hf O Hf Hf Hf O O O Hf O O Hf Hf O O Hf Hf O O O Hf O O Hf O O Hf O O O O O Hf Hf O O Hf O O Hf O O Hf Hf O O O O O O O O O O O Hf O O O Ho O Ge O O O O O Ho Ho O Ho O O O Ge Ho O O O Ho", "tags": "000110000011010101110110011001011111011101001111100011011110010010101010121212222212222122112112112121211122111211212122112212222111211211211122111111111111111111111", "positions_angstrom": [[0.76, 0.581, 5.779], [4.452, 4.374, 7.945], [8.65, 3.185, 6.668], [4.937, 4.292, 16.611], [9.981, 5.114, 10.212], [4.683, 7.5, 6.478], [5.706, 1.906, 5.871], [0.191, 9.733, 6.486], [2.17, 0.05, 5.126], [8.631, 1.666, 6.079], [7.49, 6.352, 10.701], [4.602, 7.669, 10.244], [9.533, 9.768, 7.628], [5.298, 6.903, 13.783], [4.379, 6.017, 5.865], [0.625, 4.426, 11.118], [1.183, 1.844, 6.704], [0.289, 1.046, 11.2], [8.554, 5.158, 10.971], [7.731, 8.963, 12.105], [5.341, 3.475, 5.607], [3.878, 1.498, 9.509], [8.966, 4.728, 14.045], [3.704, 10.429, 7.381], [3.813, 7.754, 7.834], [5.407, 10.011, 9.364], [10.43, 6.673, 9.94], [9.352, 4.511, 7.272], [2.787, 3.875, 5.968], [1.135, 5.173, 12.508], [4.206, 8.718, 5.488], [6.118, 5.66, 13.19], [10.004, 9.944, 9.168], [7.678, 5.644, 13.786], [8.723, 3.105, 13.863], [5.649, 4.087, 13.372], [7.197, 1.58, 5.328], [6.149, 9.204, 11.814], [3.278, 4.299, 9.068], [6.222, 5.92, 11.564], [8.646, 0.603, 7.321], [3.85, 5.197, 15.762], [1.56, 3.396, 6.915], [2.054, 3.38, 8.461], [3.345, 7.319, 9.293], [2.23, 4.39, 13.314], [0.943, 7.603, 10.811], [4.386, 2.336, 10.829], [2.075, 8.19, 9.801], [7.62, 7.162, 7.627], [9.89, 1.242, 5.086], [4.726, 0.668, 8.411], [4.949, 9.183, 10.708], [3.418, 1.989, 12.09], [8.622, 8.436, 7.624], [9.986, 10.267, 10.756], [7.191, 6.699, 9.135], [3.959, 3.857, 10.443], [4.78, 2.834, 15.932], [9.582, 4.357, 8.868], [0.354, 4.46, 6.636], [0.329, 8.988, 11.452], [4.675, 0.869, 5.152], [4.265, 4.461, 6.32], [3.772, 9.629, 11.71], [3.661, 10.243, 5.756], [2.78, 5.814, 9.316], [8.454, 5.859, 7.043], [1.545, 6.707, 12.025], [5.608, 1.663, 7.488], [5.922, 2.078, 11.15], [6.298, 7.531, 6.74], [2.959, 8.109, 15.356], [6.572, 1.615, 23.912], [7.767, 5.111, 19.099], [5.133, 1.614, 22.386], [9.14, 2.352, 15.849], [10.389, 5.109, 22.382], [6.246, 10.362, 22.099], [9.016, 5.108, 23.85], [3.72, 6.869, 21.907], [10.384, 1.613, 22.383], [2.025, 3.146, 18.656], [5.131, 8.615, 22.392], [3.718, 10.367, 21.904], [7.719, 10.362, 23.484], [8.978, 3.353, 21.899], [3.9, 10.332, 19.738], [7.722, 6.861, 23.484], [7.722, 3.358, 23.482], [7.673, 10.123, 17.619], [9.827, 6.367, 18.104], [3.76, 8.619, 23.864], [3.707, 6.882, 19.825], [4.874, 5.229, 20.35], [8.972, 6.863, 21.9], [8.414, 10.262, 19.514], [1.338, 9.727, 15.757], [1.32, 8.614, 23.911], [2.362, 5.388, 19.767], [2.469, 6.863, 23.489], [8.65, 3.25, 19.782], [6.255, 3.362, 22.091], [4.527, 1.709, 20.219], [7.78, 7.436, 16.691], [8.889, 6.78, 19.809], [1.005, 3.361, 22.091], [6.577, 5.109, 23.912], [3.72, 3.59, 19.768], [2.014, 0.362, 19.228], [4.66, 3.996, 18.149], [2.471, 3.361, 23.485], [7.643, 2.638, 16.975], [10.275, 8.424, 20.186], [0.998, 6.863, 22.098], [10.162, 10.322, 18.581], [0.996, 10.364, 22.098], [0.85, 4.992, 18.505], [2.467, 10.364, 23.488], [9.012, 8.613, 23.855], [10.132, 5.042, 20.289], [8.173, 9.199, 15.6], [3.762, 1.614, 23.86], [3.727, 3.36, 21.903], [8.106, 5.516, 17.06], [6.247, 6.864, 22.101], [1.325, 5.111, 23.911], [10.383, 8.614, 22.384], [5.138, 5.111, 22.388], [10.263, 5.358, 13.37], [8.137, 0.775, 15.121], [10.138, 9.067, 15.248], [8.968, 10.364, 21.897], [4.992, 8.578, 20.175], [7.611, 1.587, 19.736], [6.572, 8.612, 23.914], [6.325, 5.073, 16.451], [10.196, 1.889, 20.214], [1.319, 1.617, 23.913], [7.64, 8.352, 19.588], [0.676, 1.686, 18.439], [2.471, 8.528, 19.974], [3.765, 5.112, 23.856], [9.012, 1.608, 23.857], [3.824, 3.122, 13.964], [8.503, 10.279, 11.497], [1.051, 9.197, 19.12], [4.196, 7.111, 17.81], [1.565, 8.817, 17.507], [9.288, 4.607, 15.677], [9.938, 3.392, 18.072], [5.447, 1.014, 14.115], [6.959, 1.908, 12.985], [6.04, 8.505, 17.875], [2.392, 0.027, 14.271], [2.068, 0.32, 12.173], [4.842, 10.38, 18.02], [8.217, 7.684, 11.293], [0.425, 1.259, 16.41], [3.125, 6.704, 16.397], [4.74, 9.007, 14.001], [1.704, 5.962, 17.05], [6.014, 9.305, 15.756], [7.791, 8.851, 13.683], [6.067, 1.058, 16.389]]}, "structure_after_r2SCAN": {"cell_angstrom": [10.5, 10.5, 29.0], "elements": "Si O O Si Si Si Si O O Si Si O Si O O O O O O Si O O Si O O O O Si O Si O Si O O O O O O Si O O O Si O Si O Si Si O Si O Si Si O O Si O O O O O O O Si O Si O O O O O O O O O Hf Hf Hf O O O Hf O Hf O Hf O Hf Hf Hf O O O Hf O O Hf Hf O O Hf Hf O O O Hf O O Hf O O Hf O O O O O Hf Hf O O Hf O O Hf O O Hf Hf O O O O O O O O O O O Hf O O O Ho O Ge O O O O O Ho Ho O Ho O O O Ge Ho O O O Ho", "tags": "000110000011010101110110011001011111011101001111100011011110010010101010121212222212222122112112112121211122111211212122112212222111211211211122111111111111111111111", "positions_angstrom": [[0.76, 0.581, 5.779], [4.452, 4.374, 7.945], [8.65, 3.185, 6.668], [4.816, 4.876, 16.558], [9.889, 5.144, 10.226], [4.683, 7.5, 6.478], [5.706, 1.906, 5.871], [0.191, 9.733, 6.486], [2.17, 0.05, 5.126], [8.631, 1.666, 6.079], [7.392, 6.413, 10.71], [4.471, 7.745, 10.302], [9.533, 9.768, 7.628], [5.179, 7.155, 13.693], [4.379, 6.017, 5.865], [0.492, 4.471, 11.192], [1.183, 1.844, 6.704], [0.279, 1.072, 11.143], [8.434, 5.191, 10.943], [7.654, 9.091, 12.093], [5.341, 3.475, 5.607], [3.903, 1.549, 9.494], [8.853, 5.136, 13.996], [3.704, 10.429, 7.381], [3.813, 7.754, 7.834], [5.355, 10.023, 9.396], [10.341, 6.707, 9.976], [9.352, 4.511, 7.272], [2.787, 3.875, 5.968], [1.043, 5.284, 12.526], [4.206, 8.718, 5.488], [5.942, 5.856, 13.146], [10.043, 9.934, 9.146], [7.516, 5.952, 13.696], [8.627, 3.52, 13.811], [5.452, 4.306, 13.423], [7.197, 1.58, 5.328], [6.066, 9.329, 11.815], [3.255, 4.339, 9.043], [6.076, 5.983, 11.508], [8.646, 0.603, 7.321], [3.781, 5.884, 15.796], [1.56, 3.396, 6.915], [2.054, 3.38, 8.461], [3.281, 7.356, 9.279], [2.028, 4.439, 13.416], [0.905, 7.639, 10.788], [4.371, 2.423, 10.8], [1.988, 8.221, 9.724], [7.62, 7.162, 7.627], [9.89, 1.242, 5.086], [4.726, 0.668, 8.411], [4.834, 9.257, 10.75], [3.374, 2.091, 12.034], [8.622, 8.436, 7.624], [9.987, 10.276, 10.721], [7.159, 6.763, 9.139], [3.928, 3.938, 10.428], [4.595, 3.379, 15.971], [9.582, 4.357, 8.868], [0.354, 4.46, 6.636], [0.302, 9.009, 11.461], [4.675, 0.869, 5.152], [4.265, 4.461, 6.32], [3.691, 9.747, 11.788], [3.661, 10.243, 5.756], [2.728, 5.847, 9.264], [8.454, 5.859, 7.043], [1.59, 6.737, 11.954], [5.608, 1.663, 7.488], [5.9, 2.219, 11.18], [6.298, 7.531, 6.74], [2.932, 8.766, 15.316], [6.449, 2.389, 23.916], [7.661, 5.792, 19.096], [5.011, 2.388, 22.39], [8.99, 2.824, 15.782], [10.266, 5.883, 22.386], [6.123, 11.137, 22.103], [8.894, 5.882, 23.854], [3.597, 7.643, 21.91], [10.261, 2.387, 22.387], [1.912, 3.898, 18.663], [5.008, 9.389, 22.396], [3.595, 11.141, 21.908], [7.596, 11.136, 23.488], [8.855, 4.128, 21.902], [3.794, 11.083, 19.721], [7.599, 7.635, 23.488], [7.6, 4.132, 23.486], [7.593, 10.712, 17.576], [9.703, 7.054, 18.079], [3.638, 9.393, 23.868], [3.584, 7.64, 19.84], [4.752, 5.996, 20.341], [8.849, 7.638, 21.903], [8.25, 10.936, 19.477], [1.192, 10.459, 15.753], [1.197, 9.388, 23.915], [2.242, 6.164, 19.741], [2.346, 7.638, 23.492], [8.56, 3.977, 19.816], [6.132, 4.136, 22.095], [4.411, 2.462, 20.214], [7.651, 7.993, 16.694], [8.782, 7.488, 19.79], [0.883, 4.135, 22.095], [6.455, 5.884, 23.916], [3.616, 4.348, 19.753], [1.938, 1.111, 19.133], [4.545, 4.686, 18.126], [2.348, 4.135, 23.489], [7.516, 3.087, 16.904], [10.156, 9.132, 20.164], [0.875, 7.637, 22.102], [10.039, 11.114, 18.703], [0.873, 11.138, 22.102], [0.739, 5.721, 18.492], [2.344, 11.139, 23.492], [8.89, 9.387, 23.858], [10.029, 5.8, 20.294], [8.055, 9.722, 15.564], [3.639, 2.388, 23.864], [3.604, 4.134, 21.906], [8.019, 6.082, 17.042], [6.124, 7.638, 22.104], [1.202, 5.885, 23.915], [10.26, 9.388, 22.388], [5.015, 5.885, 22.391], [10.165, 5.724, 13.313], [7.951, 1.262, 15.026], [10.042, 9.752, 15.166], [8.846, 11.138, 21.901], [4.873, 9.332, 20.188], [7.556, 2.29, 19.728], [6.45, 9.387, 23.918], [6.276, 5.536, 16.402], [10.159, 2.714, 20.249], [1.197, 2.391, 23.916], [7.492, 9.02, 19.578], [0.558, 2.453, 18.46], [2.356, 9.307, 19.962], [3.643, 5.886, 23.86], [8.889, 2.382, 23.861], [3.567, 3.058, 14.027], [8.487, 10.287, 11.383], [0.928, 9.957, 19.119], [4.063, 7.841, 17.823], [1.335, 9.53, 17.487], [9.135, 5.091, 15.631], [9.788, 4.126, 18.078], [5.258, 1.464, 14.182], [6.759, 2.413, 13.071], [5.94, 9.13, 17.895], [2.171, 0.98, 14.319], [2.003, 0.505, 12.213], [4.787, 11.032, 18.024], [8.082, 7.716, 11.403], [0.268, 1.859, 16.455], [3.038, 7.365, 16.396], [4.851, 9.23, 13.967], [1.582, 6.655, 17.005], [5.927, 9.807, 15.765], [7.644, 9.148, 13.697], [5.932, 1.592, 16.365]]}, "notes_on_the_results": {"known_limit": "Where our DFT code holds a lanthanide's 4f shell in the core, it uses pslibrary's PAW files with an added f projector. That projector was set by agreement with VASP, so a repeat in VASP isn't wholly independent. "}, "run_times": ["melt and quench of 2 cells with the learned potential PET-MAD, 64 runs (165 atoms): 2,125 to 6,753 s each on 4 vCPUs (AMD EPYC, Intel Xeon).", "r²SCAN relaxation in our DFT code, 128 runs (165 atoms): 125 to 867 s each on 16 vCPUs (AMD EPYC, Intel Xeon).", "HSE06 single point in our DFT code, 4 runs (165 atoms): 452 to 1,089 s each on 16 vCPUs (AMD EPYC, Intel Xeon)."]}